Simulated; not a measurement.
{"material": "amorphous Ga₂O₃", "defect": "interstitial F", "method": "These results are calculated by density functional theory, in the hybrid HSE06 unless a key names another functional. The film is modelled by 6 periodic cells, with no surface, which were chosen from 8 for a low energy and a wide gap. First the learned potential PET-MAD-S 1.6 quenched them from the melt at about 50 K/ps, with springs to keep hot anions from pairing. r²SCAN then aged each by keeping whichever of over 100 local disturbances lowered it, and r²SCAN+rVV10 relaxed it to zero stress. Plain r²SCAN then relaxed its atoms once more. Each site is a random hollow of a cell. The film only relaxes about the defect, and isn't melted or annealed with it, so an impurity that was there during growth may be bonded otherwise. The search can move the defect by a bond or more, and to another place at each charge. Our plane-wave PAW DFT code relaxed each charge at fixed volume and spin, first in r²SCAN (500 eV) from distorted starts and from the neighbouring charges' structures, and then in HSE06 (450 eV) from the best of those, at the k-point (¼, ¼, ¼), with Γ too for the band edges. Spin–orbit coupling and zero-point motion are left out. Charged cells have Kumagai and Oba's correction, and vertical levels that of Gake et al., both in our own code, with the film's dielectric constants from perturbation theory in r²SCAN, at Γ in one to three of its cells.", "known_error": "In our tests, mostly on vacancies, H and main-group guests in oxides and nitrides, a site's thermodynamic level in HSE06 moved by 0.05 eV in VASP at the same structures (root mean square), by 0.2 in a cell four times as large, and by 0.2 with 60% more starts, which moved a mean of six sites by 0.1. Most hardly moved, and a few by 1 eV or more. Those starts moved HSE06's vertical levels by 0.4 eV, and formation energies in both HSE06 and r²SCAN by 0.2, apart from two sites in Si₃N₄. Where we compared them, HSE06's gaps of such cells lay from about 1.5 eV under measured ones (SiO₂ and AlN) to about 1 over (Nb₂O₅), so whether a level near an edge is in a real film's gap isn't settled.", "check_against_measurements": "In HSE06, eleven vertical levels in amorphous oxides were 0.9 eV from measured absorption, photoemission and detrapping energies (root mean square), which misses our bar of 0.6, though an absorption also has the attraction that these leave out. The error in a change was 1.2 eV, against 2.1 for predicting none. HSE06's thermodynamic levels in two silicate glasses failed against redox potentials in melts: under 80% of pairs were in order, and changes were worse than predicting none. A melt compensates each charge and these cells don't, and the errors follow the defect's charge, by about 1 eV for each unit.", "definitions": "A level is the Fermi level at which two relaxed charges are equal in energy, whatever barrier lies between them. A vertical level keeps the atoms of its first charge, and has no attraction between electron and hole. Each method's edges are its own highest filled and lowest empty levels of the same cell with nothing added. They can be tail states, and they and the film's own traps can lie on the miscoordinated atoms that a fast quench leaves. U is the level at which a charge gains an electron less that at which it loses one. It is given only at sites where every carrier is on or beside the defect, so its mean needn't be the difference of the mean levels. A carrier counts as spread if under about half of it lies in a sphere of 15 atoms' volume. So small a cell can't hold a shallow, hydrogen-like state. A state with no unpaired electron is spin-restricted. Each method has its own state of each charge, which is the lowest that it found, except that one with a spread carrier has to be 0.7 eV lower to count, and one with a carrier trapped elsewhere 0.5 eV. Charges that weren't tried can be lower, as the film itself can trap further carriers. A bond is any contact within 0.45 Å of the covalent radii's sum that no third atom bridges at over 80°. Formation energies have the Fermi level at the method's own valence edge, and exchange atoms with F₂ molecules. They leave out what the glass itself gained, where undoing the defect shows a gain. An atom's spin or share is that in its Voronoi cell.", "charges_tried": ["0", "−1"], "site": "4 of 6", "place_angstrom": [3.63, 10.48, 7.62], "the_host_cells_atoms_by_number_of_bonds_in_r2scan": {"Ga": {"4": 15, "5": 23, "6": 4}, "O": {"3": 53, "4": 10}}, "structure_before_relaxing_made_from_the_r2scan_host": {"lattice_angstrom": [[10.569, -0.073, -0.268], [-0.071, 10.594, 0.08], [-0.266, 0.076, 10.57]], "positions_angstrom": {"Ga1": [5.75, 8.42, 4.75], "Ga2": [0.6, 3.63, 4.98], "Ga3": [1.84, 9.27, 3.07], "Ga4": [3.6, 7.51, 6.93], "Ga5": [6.19, 9.57, 7.2], "Ga6": [1.08, 9.78, 0.24], "Ga7": [9.38, 9.26, 2.07], "Ga8": [5.06, 2.81, 3.34], "Ga9": [3.12, 1.49, 0.92], "Ga10": [7.86, 6.61, 6.37], "Ga11": [5.91, 2.19, 6.37], "Ga12": [7.28, 0.48, 4.23], "Ga13": [10.01, 6.97, 4.43], "Ga14": [1.47, 3.83, 9.96], "Ga15": [7.93, 7.07, 0.19], "Ga16": [7.8, 3.69, 4.24], "Ga17": [5.35, 0.47, 9.79], "Ga18": [3.54, 5.74, 9.87], "Ga19": [9.54, 4.31, 1.7], "Ga20": [6.12, 4.52, 1.06], "Ga21": [9.98, 2.07, 9.99], "Ga22": [9.15, 9.82, 6.56], "Ga23": [0.94, 1.61, 7.55], "Ga24": [0.95, 8.21, 8.66], "Ga25": [3.84, 2.69, 8.31], "Ga26": [8.58, 10.05, 9.67], "Ga27": [7.16, 2.46, 9.34], "Ga28": [0.76, 6.53, 0.89], "Ga29": [4.34, 7.13, 2.34], "Ga30": [9.33, 5.62, 9.03], "Ga31": [4.71, 10.16, 2.38], "Ga32": [2.49, 4.43, 2.23], "Ga33": [7.83, 1.65, 1.48], "Ga34": [2.11, 6.01, 4.49], "Ga35": [7.45, 6.41, 3.06], "Ga36": [10.12, 1.03, 3.78], "Ga37": [4.97, 4.96, 5.73], "Ga38": [6.31, 5.44, 8.51], "Ga39": [8.95, 3.47, 7.28], "Ga40": [2.84, 1.27, 5.24], "Ga41": [1.12, 9.18, 5.79], "Ga42": [4.0, 8.6, 9.93], "O43": [0.43, -0.04, 6.88], "O44": [8.92, 7.64, 2.99], "O45": [-0.41, 0.32, 0.46], "O46": [7.54, 6.81, 8.97], "O47": [5.89, 4.25, 4.35], "O48": [6.12, 6.02, 6.78], "O49": [4.56, 4.07, 2.01], "O50": [2.29, 5.37, 0.38], "O51": [9.59, 3.0, 3.75], "O52": [5.73, 6.98, 3.63], "O53": [3.86, 1.63, 9.93], "O54": [7.19, 0.71, 10.33], "O55": [4.38, 1.34, 2.3], "O56": [2.17, 10.56, 1.52], "O57": [2.04, 2.95, 1.13], "O58": [0.43, 5.53, 5.16], "O59": [4.7, 8.76, 6.19], "O60": [2.31, 4.08, 4.12], "O61": [7.86, 4.58, 2.51], "O62": [4.3, 7.1, 0.54], "O63": [6.68, 6.37, 1.3], "O64": [6.91, 2.1, 3.29], "O65": [10.26, 9.3, 9.02], "O66": [3.53, 6.12, 5.72], "O67": [3.68, 8.76, 2.95], "O68": [2.22, 9.07, 9.74], "O69": [0.75, 8.31, 1.51], "O70": [6.37, 0.44, 5.93], "O71": [5.17, 9.58, 8.74], "O72": [8.52, 0.3, 2.54], "O73": [7.92, 9.82, 7.95], "O74": [8.43, 8.77, 0.51], "O75": [5.74, 1.76, 8.3], "O76": [0.14, 10.06, 3.44], "O77": [9.33, 5.82, 0.39], "O78": [2.75, 1.69, 7.1], "O79": [1.07, 1.89, 9.39], "O80": [8.8, 1.91, 8.52], "O81": [5.22, 4.94, 9.88], "O82": [4.89, 3.67, 7.04], "O83": [0.3, 6.75, 9.53], "O84": [6.77, 2.88, 0.52], "O85": [4.49, 2.01, 4.93], "O86": [3.97, 7.07, 8.64], "O87": [7.25, 8.35, 5.93], "O88": [0.05, 3.09, 6.8], "O89": [1.87, 8.08, 7.09], "O90": [2.86, 4.19, 8.85], "O91": [5.04, 9.78, 0.63], "O92": [2.44, 10.11, 4.85], "O93": [8.91, 0.4, 5.08], "O94": [0.57, 5.19, 2.26], "O95": [6.11, 9.78, 3.55], "O96": [9.38, 2.64, 0.97], "O97": [9.92, 8.24, 5.85], "O98": [7.6, 4.12, 8.68], "O99": [9.11, 5.48, 7.18], "O100": [8.26, 5.86, 4.7], "O101": [1.15, 1.82, 4.69], "O102": [10.25, 3.99, 9.39], "O103": [7.62, 3.04, 6.01], "O104": [1.25, 7.81, 4.33], "O105": [2.91, 6.18, 2.83], "F106": [3.63, 10.48, 7.62]}}, "gap_in_hse06_ev": 3.67, "gap_in_r2scan_ev": 2.52, "levels": [{"charges": "0/−1", "above_valence_edge_in_hse06_ev": 0.94, "below_conduction_edge_in_hse06_ev": 2.74, "above_valence_edge_in_r2scan_ev": 0.2}], "vertical_levels": [{"from_charge": "0", "to_charge": "−1", "above_valence_edge_in_hse06_ev": 3.2, "below_conduction_edge_in_hse06_ev": 0.47}], "states_in_hse06": [{"charge": "0", "unpaired_electrons": 1, "carriers": "on or beside the defect", "lowest_of_the_charges_tried_at_fermi_levels": "below 0.94 eV", "formation_energy_in_hse06_ev": 0.15, "formation_energy_in_r2scan_ev": -0.22, "bonds_of_the_added_F": "Ga at 1.93 Å", "atoms_with_most_spin": [{"atom": "O78", "spin": 0.71, "from_the_added_atom_angstrom": 2.0, "bonds": "Ga at 1.92, Ga at 1.96, Ga at 2.14 Å"}, {"atom": "F106", "spin": 0.28}], "other_minima": [{"uncorrected_energy_over_this_in_hse06_ev": -0.23, "unpaired_electrons": 1, "carriers": "some trapped elsewhere in the film"}], "unpaired_electrons_tried_in_either_method": [1], "starts": {"HSE06": 2, "r²SCAN": 21}, "largest_force_ev_per_angstrom": 0.032, "relaxed_positions_of_atoms_that_moved_over_0.15_angstrom": {"Ga25": [3.95, 2.84, 8.43], "Ga40": [2.91, 1.14, 5.28], "O61": [7.99, 4.57, 2.6], "O78": [2.64, 2.16, 7.13], "O101": [1.22, 1.78, 4.83], "F106": [3.36, 10.91, 7.03]}}, {"charge": "−1", "unpaired_electrons": 0, "lowest_of_the_charges_tried_at_fermi_levels": "above 0.94 eV", "formation_energy_in_hse06_ev": 1.08, "formation_energy_in_r2scan_ev": -0.02, "correction_included_in_hse06_ev": 0.08, "bonds_of_the_added_F": "Ga at 2.07 Å", "unpaired_electrons_tried_in_either_method": [0], "starts": {"HSE06": 1, "r²SCAN": 11}, "largest_force_ev_per_angstrom": 0.022, "relaxed_positions_of_atoms_that_moved_over_0.15_angstrom": {"Ga11": [5.71, 1.94, 6.44], "Ga19": [9.53, 4.21, 1.89], "Ga23": [0.68, 1.71, 7.53], "Ga25": [3.56, 2.65, 8.19], "Ga37": [4.91, 4.81, 5.81], "Ga39": [8.75, 3.47, 7.22], "O51": [9.51, 3.16, 3.67], "O53": [3.83, 1.62, 9.78], "O71": [5.29, 9.46, 8.8], "O75": [6.03, 1.64, 8.32], "O78": [2.29, 2.3, 6.86], "O82": [4.83, 3.51, 7.1], "O88": [-0.22, 3.09, 6.69], "O101": [1.06, 1.85, 4.53], "O103": [7.44, 2.99, 5.98], "F106": [4.04, 11.37, 7.14]}}]}